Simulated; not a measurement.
{"formula": "NiIn6", "space_group": "P4/mmm", "property": "relaxed structure and formation energy", "method": {"name": "r²SCAN", "program": "dft", "known_error": "On alloys and other crystals with few anions or none in our tests, it missed measured formation enthalpies by 0.05 eV per atom and volumes by 1.5% on average. Its competing phases and elements may have used any of our builds. Put on one zero, their energies agreed within 0.13 meV per atom in nine of ten, but about one magnetic run in fifty ended in another state."}, "notes": ["A learned potential took the relaxation's first steps, and DFT finished it. No distortion of lower symmetry was looked for, except any that an order of spins or orbitals brings, so the crystal may be unstable against one.", "The hull is built from a list of measured and predicted phases of these elements, in the same method. Most of those were relaxed by a learned potential and then loosely by DFT, which in a few left the potential's cell as it was.", "In our tests the cohesive energies of 22 transition metals missed by 0.4 eV per atom on average, and a compound carries its elements' errors in proportion.", "The states at the Fermi level are averaged over about 0.1 eV.", "A label such as In1 counts that element's sites, in the structure's order.", "The formation energy is relative to ferromagnetic fcc Ni and tetragonal In.", "Our list of phases has no other structure of this formula, so none was compared."], "caution": "Some of these results are doubtful; see the notes after them.", "values": {"formation_energy_eV_per_atom": -0.029, "energy_above_hull_meV_per_atom": 68, "cohesive_energy_eV_per_atom": 2.75, "band_gap_eV": 0.0, "states_at_fermi_level_per_eV_per_atom": 0.48, "unenhanced_sommerfeld_coefficient_mJ_per_K2_per_mol_of_atoms": 1.14, "density_g_per_cm3": 7.59, "volume_Å3_per_atom": 23.38, "magnetic_order": "none", "dimensions_of_bonding": 3, "is_polar": false, "nearest_neighbours_Å": {"Ni–In": 2.69, "In–In": 3.07}, "neighbours": {"Ni": "8 In at 2.69 Å [cube]", "In1": "12 In (4 at 3.13 and 8 at 3.45 Å) [cuboctahedron]", "In2": "12 In (4 at 3.13 and 8 at 3.45 Å) [cuboctahedron]", "In3": "2 Ni at 2.69 Å (110° apart) and 9 In (1 at 3.07, 4 at 3.13 and 4 at 3.45 Å)"}, "lowest_mixture_of_other_formulas": [{"formula": "In", "space_group": "Cmce", "share_of_atoms": 0.524, "formation_energy_eV_per_atom": -0.019, "lies_below_the_elements_reference": true, "structure_is_by_analogy": true}, {"formula": "Ni3In7", "space_group": "Im-3m", "share_of_atoms": 0.476, "formation_energy_eV_per_atom": -0.183, "structure_is_from": "the Materials Project"}], "energy_above_that_mixture_meV_per_atom": 68}, "structure": {"cell": {"a": 4.424, "c": 8.362}, "sites": [["Ni", "1a", 0, 0, 0], ["In", "1b", 0, 0, 0.5], ["In", "1d", 0.5, 0.5, 0.5], ["In", "4i", 0, 0.5, 0.1838]], "relaxed_in": "r²SCAN", "before_relaxation": {"source": "a calculated one from the Alexandria database", "space_group": "P4/mmm", "cell": {"a": 4.549, "c": 8.273}, "sites": [["Ni", "1a", 0, 0, 0], ["In", "1b", 0, 0, 0.5], ["In", "1d", 0.5, 0.5, 0.5], ["In", "4i", 0, 0.5, 0.1857]]}}, "notes_on_the_results": {"notes": ["In a separate calculation of its elastic constants at 0 K, a strain lowered the structure's energy, so it came out mechanically unstable. These values are for it undistorted.", "The relaxed crystal is itself among the listed phases, one from Alexandria.", "No lower state came from starting with parallel or opposed spins."]}, "run_times": {"relaxation_and_ground_state": ["The learned potential PET-OMat, first guess at the structure, which DFT may not use (7 atoms): 8 s on 4 vCPUs (AMD EPYC).", "r²SCAN single point, 8 runs: from 6 s (7 atoms, 192 k-points, light settings) to 20 s (14 atoms, 128 k-points, spin-polarised, light settings) on 4 vCPUs (AMD EPYC), summing to 92 s.", "r²SCAN single point (14 atoms, 128 k-points, spin-polarised, light settings): 9 s on 16 vCPUs (AMD EPYC).", "r²SCAN relaxation (7 atoms, 216 k-points, 7 steps): 15 s on 4 vCPUs (AMD EPYC).", "r²SCAN relaxation (7 atoms, 512 k-points, 5 steps): 9 s on 16 vCPUs (AMD EPYC).", "r²SCAN single point with band energies (7 atoms, 294 k-points, bands at 144 k-points): 16 s on 4 vCPUs (AMD EPYC).", "Together these used 14 vCPU-minutes."]}}